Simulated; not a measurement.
{"formula": "InN", "crystal": "InN", "space_group": "P6_3mc", "property": "how much a point defect lowers the lattice thermal conductivity", "of": {"defect": "Sb on In's site", "site": "2b (0.3333, 0.6667, -0.0022)", "charge": 2, "unpaired_electrons": 0, "guest's_distance_from_that_site_in_r²SCAN_Å": 0.0, "masses_amu": {"Sb": 121.8, "In": 114.8}, "1e20_per_cm3_as_percent_of_the_atoms": 0.16}, "series": ["Defects on In's site in InN, at a charge of +2, as scatterers of heat", "Sb on In's site in InN, at each charge, as a scatterer of heat", "Sb on In's site in different crystals, at a charge of +2, as a scatterer of heat"], "method": {"programs": "VASP 6.6.1 for the forces, phono3py 4.13 for three-phonon scattering and the Boltzmann equation, FourPhonon 1.3 for four-phonon scattering, and our own scripts for the sum over the three lowest branches, isotope scattering (by Tamura's formula), relaxations, force constants and T-matrix", "steps": ["The defect's spin and starting structure were taken from a separate search of ours in VASP, among several structures. By that search's energies in r²SCAN, set against HSE06's band edges, this is its stable charge for Fermi levels from 0 to 0.66 eV above the valence-band top, in a gap of 0.68 eV.", "It was relaxed in r²SCAN in supercells of 72 and 192 sites, and from r²SCAN's structure in HSE06 and in PBEsol in 72, each at that method's own lattice constants, in a uniform background charge. Since one k-point can distort a defect in the small supercell, r²SCAN relaxed it there with 3 symmetric ones, and the force that one alone then leaves was taken out of the other two methods' relaxations. Its distances and stretching constants are given for the large supercell in r²SCAN, and for the small one in the other two.", "In each of those, force constants were calculated for the guest and its first neighbours, and for any far-moved or spin-bearing atoms and their neighbours, by moves of ±0.02 Å, with symmetry used for equivalent atoms. In r²SCAN's small supercell that was done for the nearest 18 atoms, out to about the second neighbours, and every method takes the outer ones' part from there. HSE06 and PBEsol take the change from the small supercell to the large one from r²SCAN. Further out, to about 10 Å, the change in the force constants comes from the defect's strain and the pure crystal's third-order constants.", "Each phonon's rate of scattering is the T-matrix's, which holds to all orders for one defect in an endless crystal (after Mingo and others, 2010). It's averaged over the defect's orientations, multiplied by the concentration, and added to the phonon's other rates. A rate that is given for a frequency is a weighted mean over the phonons within about 12% of it, each scaled to it as the fourth power (or within about 20% and as the square, for the pure crystal's). So near a sharp resonance it can be far from the rate at that very frequency. Mass and bonds interfere, so their separate parts don't add up to the whole. A resonance here is a frequency at which one scattering channel's phase shift rises through an odd multiple of π/2, where that channel scatters as strongly as it can. It may be sharp or very broad, and is counted only if the shift goes on by at least 0.1π before it falls back. The shifts are found with the crystal's spectrum smoothed over about 0.2% of its highest frequency, so a resonance that needs a sharper feature of that spectrum, such as a flat band's edge, isn't counted. In 200 tests on coarser grids of frequencies and wavevectors, 96% gave the same result within 3%. In the others the lowest resonance moved by up to 60%, or was found on only one grid.", "The pure crystal was relaxed in each method, at 0 K and with no thermal expansion. HSE06's was relaxed in r²SCAN with the hybrid's change in the forces and stress added, as found in a supercell of 72 atoms.", "Its harmonic force constants come from moving each atom by ±0.02 Å, in r²SCAN in a supercell of 192 atoms. HSE06's and PBEsol's are those, plus the method's own difference from r²SCAN in 72 atoms. Each supercell has one k-point, away from Γ, and a cutoff of 420 eV. The dipoles' long-range part has VASP's Born charges in PBEsol, and the electronic permittivity in HSE06 from our DFT code. It's multiplied by 1.08 in HSE06 and 0.89 in PBEsol, as fitted to their distant force constants.", "Its third- and fourth-order constants were fitted to the forces in small, randomly shaken supercells, in r²SCAN and in PBEsol. HSE06 has no fit of its own. It takes r²SCAN's, with the third order multiplied by 1.02, the ratio of the two methods' cubic forces in one shaken supercell.", "The conductivity is the lattice's alone, with three-phonon, four-phonon and natural isotope scattering, and is a mean over directions unless one is named. Relaxation times were summed over a mesh of 10,625 wavevectors, except in the three lowest branches, which our own script summed over 6,000 distinct ones that crowd towards Γ. There the three- and four-phonon rates are interpolated, with the three-phonon ones near Γ calculated on meshes two and four times as fine. For longer waves than were calculated, both are taken to fall as the square of the frequency. What the full solution of the Boltzmann equation adds to the relaxation times' result was taken from a mesh of 2,025 wavevectors, and the tunnelling between branches was added."], "known_error": "This method missed our pass mark against measurements at 300 K. For 11 impurities that give few free carriers, r²SCAN's added thermal resistivity is typically off by a factor of 1.6, either way, where the mark was 1.5. The worst three are off by 2.5 to 3, and the conductivity itself typically by 22%. Of 21 pairs of their samples that differ clearly, 15 are in the right order. A twelfth impurity gave no result. It's much worse for dopants that give free carriers. For five in Si, 3C-SiC and GaN, the measured added resistivity is typically four times r²SCAN's, and can be far more, probably because the carriers' own scattering is left out. So these values aren't those of a crystal with that many free carriers. The change in the force constants is cut off beyond the nearest atoms, in every method alike. Against r²SCAN's own forces for a frozen sound wave, on ten dopants, that put the bonds' part of the scattering off by about 10% in the middle of the acoustic band, and by a typical factor of 1.5 (2.7 at worst) at the lowest frequencies tested, either way. Against published calculations of 12 defects, r²SCAN's added resistivity is within 40% for nine. For three shallow dopants it's about two to four times smaller than theirs, which we haven't explained."}, "results": {"r²SCAN": {"mean_conductivity_at_300_K_without_free_carriers_W_per_m_K": {"pure": 114, "1e17 per cm³": 114, "1e18 per cm³": 113, "1e19 per cm³": 106, "1e20 per cm³": 75.6, "1e21 per cm³": 33.0}, "defects_per_cm3_that_lower_it_by": {"a tenth": 1.6e+19, "half": 2.6e+20}, "with_1e20_defects_per_cm3": {"fall_at_300_K_percent": 34, "added_thermal_resistivity_at_300_K_m_K_per_kW": 4.4, "conductivity_at_300_K_with_part_of_the_scattering_W_per_m_K": {"the change of mass alone": 113, "the change of the bonds alone": 74.2}, "other_conductivities_W_per_m_K": {"across c, at 300 K": {"pure": 111, "with_defects": 74.0}, "along c, at 300 K": {"pure": 120, "with_defects": 78.7}, "at 200 K": {"pure": 196, "with_defects": 113}, "at 400 K": {"pure": 78.2, "with_defects": 56.9}, "at 600 K": {"pure": 46.4, "with_defects": 37.7}, "with boundaries that limit free paths to 20 nm, at 300 K": {"pure": 12.7, "with_defects": 10.8}, "with boundaries that limit free paths to 100 nm, at 300 K": {"pure": 35.3, "with_defects": 26.3}, "with boundaries that limit free paths to 1000 nm, at 300 K": {"pure": 80.0, "with_defects": 51.9}}, "below_which_half_of_the_heat_is_carried_by_relaxation_times_at_300_K": {"frequency_THz": {"pure": 2.7}, "free_path_nm": {"pure": 260}}, "mean_scattering_rates_of_phonons_at_300_K_per_ns": {"0.5 THz": {"by_the_defects": 0.007, "by_their_mass_alone": 7.5e-05, "by_their_bonds_alone": 0.0069, "in_the_pure_crystal": 1.4}, "1 THz": {"by_the_defects": 0.12, "by_their_mass_alone": 0.0013, "by_their_bonds_alone": 0.12, "in_the_pure_crystal": 3.0}, "1.5 THz": {"by_the_defects": 0.6, "by_their_mass_alone": 0.0073, "by_their_bonds_alone": 0.61, "in_the_pure_crystal": 5.3}, "2 THz": {"by_the_defects": 2.2, "by_their_mass_alone": 0.03, "by_their_bonds_alone": 2.3, "in_the_pure_crystal": 11}, "3 THz": {"by_the_defects": 19, "by_their_mass_alone": 0.32, "by_their_bonds_alone": 20, "in_the_pure_crystal": 38}, "4 THz": {"by_the_defects": 24, "by_their_mass_alone": 0.36, "by_their_bonds_alone": 27, "in_the_pure_crystal": 25}}}, "lowest_resonance": "none up to 5.7 THz, below which over 90% of the pure crystal's heat is carried", "the_guest's_neighbours": [{"to": "4 N", "distance_Å": 2.03, "stretching_constant_eV_per_Å2": 12.0}], "In's_neighbours_in_the_pure_crystal": [{"to": "3 N", "distance_Å": 2.16, "stretching_constant_eV_per_Å2": 7.0}, {"to": "1 N", "distance_Å": 2.17, "stretching_constant_eV_per_Å2": 6.5}], "principal_stiffnesses_against_moving_that_atom_alone_eV_per_Å2": {"Sb": [25.7, 26.8, 26.8], "In in the pure crystal": [13.9, 14.7, 14.7]}}, "HSE06": {"mean_conductivity_at_300_K_without_free_carriers_W_per_m_K": {"pure": 128, "1e17 per cm³": 128, "1e18 per cm³": 127, "1e19 per cm³": 118, "1e20 per cm³": 82.3, "1e21 per cm³": 37.1}, "defects_per_cm3_that_lower_it_by": {"a tenth": 1.4e+19, "half": 2.4e+20}, "with_1e20_defects_per_cm3": {"fall_at_300_K_percent": 36, "added_thermal_resistivity_at_300_K_m_K_per_kW": 4.3, "conductivity_at_300_K_with_part_of_the_scattering_W_per_m_K": {"the change of mass alone": 126, "the change of the bonds alone": 80.8}, "other_conductivities_W_per_m_K": {"across c, at 300 K": {"pure": 126, "with_defects": 81.2}, "along c, at 300 K": {"pure": 132, "with_defects": 84.3}, "at 200 K": {"pure": 221, "with_defects": 123}, "at 400 K": {"pure": 87.6, "with_defects": 62.0}, "at 600 K": {"pure": 52.0, "with_defects": 41.3}, "with boundaries that limit free paths to 20 nm, at 300 K": {"pure": 13.3, "with_defects": 11.2}, "with boundaries that limit free paths to 100 nm, at 300 K": {"pure": 37.6, "with_defects": 27.1}, "with boundaries that limit free paths to 1000 nm, at 300 K": {"pure": 87.7, "with_defects": 54.4}}, "below_which_half_of_the_heat_is_carried_by_relaxation_times_at_300_K": {"frequency_THz": {"pure": 2.8}, "free_path_nm": {"pure": 280}}, "mean_scattering_rates_of_phonons_at_300_K_per_ns": {"0.5 THz": {"by_the_defects": 0.0051, "by_their_mass_alone": 6.6e-05, "by_their_bonds_alone": 0.0051, "in_the_pure_crystal": 1.1}, "1 THz": {"by_the_defects": 0.088, "by_their_mass_alone": 0.0011, "by_their_bonds_alone": 0.087, "in_the_pure_crystal": 2.6}, "1.5 THz": {"by_the_defects": 0.47, "by_their_mass_alone": 0.0064, "by_their_bonds_alone": 0.48, "in_the_pure_crystal": 4.8}, "2 THz": {"by_the_defects": 1.8, "by_their_mass_alone": 0.025, "by_their_bonds_alone": 1.8, "in_the_pure_crystal": 9.6}, "3 THz": {"by_the_defects": 20, "by_their_mass_alone": 0.34, "by_their_bonds_alone": 20, "in_the_pure_crystal": 38}, "4 THz": {"by_the_defects": 27, "by_their_mass_alone": 0.4, "by_their_bonds_alone": 29, "in_the_pure_crystal": 25}}}, "lowest_resonance": "none up to 5.9 THz, below which over 90% of the pure crystal's heat is carried", "the_guest's_neighbours": [{"to": "4 N", "distance_Å": 2.02, "stretching_constant_eV_per_Å2": 12.7}], "In's_neighbours_in_the_pure_crystal": [{"to": "4 N", "distance_Å": 2.16, "stretching_constant_eV_per_Å2": 6.9}], "principal_stiffnesses_against_moving_that_atom_alone_eV_per_Å2": {"Sb": [27.4, 28.7, 28.7], "In in the pure crystal": [14.2, 15.1, 15.1]}}, "PBEsol": {"mean_conductivity_at_300_K_without_free_carriers_W_per_m_K": {"pure": 109, "1e17 per cm³": 109, "1e18 per cm³": 108, "1e19 per cm³": 102, "1e20 per cm³": 73.6, "1e21 per cm³": 32.4}, "defects_per_cm3_that_lower_it_by": {"a tenth": 1.8e+19, "half": 2.8e+20}, "with_1e20_defects_per_cm3": {"fall_at_300_K_percent": 32, "added_thermal_resistivity_at_300_K_m_K_per_kW": 4.4, "conductivity_at_300_K_with_part_of_the_scattering_W_per_m_K": {"the change of mass alone": 108, "the change of the bonds alone": 72.3}, "other_conductivities_W_per_m_K": {"across c, at 300 K": {"pure": 106, "with_defects": 72.1}, "along c, at 300 K": {"pure": 115, "with_defects": 76.7}, "at 200 K": {"pure": 188, "with_defects": 111}, "at 400 K": {"pure": 74.4, "with_defects": 55.1}, "at 600 K": {"pure": 43.9, "with_defects": 36.2}, "with boundaries that limit free paths to 20 nm, at 300 K": {"pure": 12.3, "with_defects": 10.5}, "with boundaries that limit free paths to 100 nm, at 300 K": {"pure": 33.9, "with_defects": 25.7}, "with boundaries that limit free paths to 1000 nm, at 300 K": {"pure": 76.4, "with_defects": 50.8}}, "below_which_half_of_the_heat_is_carried_by_relaxation_times_at_300_K": {"frequency_THz": {"pure": 2.6}, "free_path_nm": {"pure": 280}}, "mean_scattering_rates_of_phonons_at_300_K_per_ns": {"0.5 THz": {"by_the_defects": 0.0071, "by_their_mass_alone": 8e-05, "by_their_bonds_alone": 0.007, "in_the_pure_crystal": 1.4}, "1 THz": {"by_the_defects": 0.12, "by_their_mass_alone": 0.0014, "by_their_bonds_alone": 0.12, "in_the_pure_crystal": 3.1}, "1.5 THz": {"by_the_defects": 0.64, "by_their_mass_alone": 0.0079, "by_their_bonds_alone": 0.64, "in_the_pure_crystal": 5.5}, "2 THz": {"by_the_defects": 2.5, "by_their_mass_alone": 0.034, "by_their_bonds_alone": 2.5, "in_the_pure_crystal": 11}, "3 THz": {"by_the_defects": 17, "by_their_mass_alone": 0.3, "by_their_bonds_alone": 19, "in_the_pure_crystal": 37}, "4 THz": {"by_the_defects": 22, "by_their_mass_alone": 0.34, "by_their_bonds_alone": 25, "in_the_pure_crystal": 23}}}, "lowest_resonance": "none up to 5.5 THz, below which over 90% of the pure crystal's heat is carried", "the_guest's_neighbours": [{"to": "4 N", "distance_Å": 2.04, "stretching_constant_eV_per_Å2": 11.5}], "In's_neighbours_in_the_pure_crystal": [{"to": "4 N", "distance_Å": 2.16, "stretching_constant_eV_per_Å2": 6.8}], "principal_stiffnesses_against_moving_that_atom_alone_eV_per_Å2": {"Sb": [24.5, 25.6, 25.6], "In in the pure crystal": [13.5, 14.2, 14.2]}}}, "agreement": "At 300 K, 1e20 of these defects per cm³ lower the mean conductivity by 34% in r²SCAN, 36% in HSE06 and 32% in PBEsol. So the methods agree closely on the added resistivity, whose largest value is 1.03 times the smallest. Beside that of the In that it replaces, the guest's mean stiffness is 83% higher in r²SCAN, 91% higher in HSE06 and 80% higher in PBEsol. In every method the change of the bonds alone scatters more than that of mass. None of them has a resonance in the range that was searched.", "structure": {"host": {"cell_in_Å": {"r²SCAN": {"a": 3.552, "c": 5.729}, "HSE06": {"a": 3.541, "c": 5.712}, "PBEsol": {"a": 3.538, "c": 5.716}}, "sites_in_r²SCAN": [["In", "2b", 0.3333, 0.6667, -0.0022], ["N", "2b", 0.3333, 0.6667, 0.3772]], "starting_structure": "a measured one from the Crystallography Open Database"}, "the_guest's_place_in_r²SCAN_as_fractions_of_the_cell": [0.334, 0.667, 0.998], "nearby_atoms_in_r²SCAN_in_Å_from_the_guest_with_x_along_a_and_y_in_the_plane_of_a_and_b": [["Sb", 0.0, 0.0, 0.0], ["N", 0.0, 0.0, 2.03], ["N", 1.66, -0.96, -0.65], ["N", 0.0, 1.92, -0.65], ["N", -1.66, -0.96, -0.65], ["In", 1.81, -1.05, 2.87], ["In", 0.0, 2.09, 2.87], ["In", -1.81, -1.05, 2.87], ["In", 1.77, -1.03, -2.92], ["N", 0.0, 0.0, -3.56], ["In", 0.0, 2.04, -2.91], ["In", -1.77, -1.02, -2.91], ["In", -1.81, 3.09, 0.01], ["In", 1.77, -3.12, 0.01], ["In", 3.58, 0.03, 0.01], ["In", 1.81, 3.09, 0.01], ["In", -3.58, 0.03, 0.01], ["In", -1.77, -3.11, 0.01]]}, "notes": {"on all the methods": ["These values are for this defect alone, spread at random, with no clusters or precipitates. The higher concentrations may be far more than the crystal can dissolve.", "A charged defect comes with free carriers or with other defects that balance its charge, and their own scattering is left out, as is any heat that carriers conduct. For a shallow dopant, the free carriers can scatter more than the dopant does.", "The charge's pull on the ions is included only within the supercell. In 16 tests in r²SCAN, carrying it on to 11 Å by Coulomb's law typically raised the added resistivity by about 10% (from −4 to +21%), so it's probably a little low here, unless other charges screen that pull. The rates at the lowest frequencies typically rose by half, and at most nearly threefold, while some others fell. In 56 more tests it moved the lowest resonance by over 10% in about a tenth, and at most by a factor of two.", "Spin–orbit coupling is left out.", "In r²SCAN, the added resistivity at 1e20 per cm³ changes by 1.7% without the finest mesh of wavevectors, by relaxation times, and by 3.8% if the second neighbours' own force constants come from the strain alone.", "The pure crystal's band gap closes, or nearly so, at Γ in PBEsol. The supercells' k-points avoid Γ, and have a gap.", "The pure crystal's own force constants and scattering rates were calculated once beforehand, in 780 core-hours, which the runs below leave out.", "VASP prints its BRMIX warning once in a charged cell's first, rough run, since that starts from neutral atoms' density. That one is harmless."]}, "run_times": ["r²SCAN relaxation in VASP, 2 runs (72 to 192 atoms): 593 to 2,898 s each on 32 vCPUs (AMD EPYC).", "r²SCAN relaxation in VASP (72 atoms): 194 s on 16 vCPUs (AMD EPYC).", "r²SCAN force constants in VASP, 3 runs (72 atoms): 674 to 2,950 s each on 16 vCPUs (AMD EPYC, Intel Xeon).", "the change in the force constants, and the supercell's stability, 4 runs: 1 to 2 s each on 4 vCPUs (AMD EPYC, Intel Xeon).", "r²SCAN force constants in VASP, 3 runs (192 atoms): 4,100 to 5,136 s each on 32 vCPUs (AMD EPYC, Intel Xeon).", "the T-matrix, and the Boltzmann equation in phono3py, 3 runs: 150 to 244 s each on 16 vCPUs (AMD EPYC, Intel Xeon).", "the scattering's phase shifts, for any resonances, 3 runs: 52 to 65 s each on 16 vCPUs (AMD EPYC, Intel Xeon).", "HSE06 relaxation in VASP (72 atoms): 1,083 s on 32 vCPUs (AMD EPYC).", "HSE06 force constants in VASP, 3 runs (72 atoms): 1,684 to 2,173 s each on 32 vCPUs (AMD EPYC).", "PBEsol relaxation in VASP (72 atoms): 287 s on 16 vCPUs (Intel Xeon).", "PBEsol force constants in VASP (72 atoms): 1,239 s on 16 vCPUs (Intel Xeon)."]}